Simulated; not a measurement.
{"material": "LaInO₃/BaSnO₃ on PrScO₃(001)", "family": "junctions of perovskite oxides", "design": {"substrate": "PrScO3", "face": "001", "first": "LaInO3", "second": "BaSnO3"}, "junction": "LaInO₃/BaSnO₃ on PrScO₃(001)", "structure": "perovskite", "substrate": "PrScO₃", "face": "(001)", "method": {"program": "dft", "version": "0.2.0 for most permittivities and relaxations of superlattices", "settings": "PAW at 520 eV. Each layer is relaxed in r²SCAN as a strained bulk crystal. Its band edges are those of a dielectric-dependent hybrid, which is PBE0 with its share of exact exchange set once to the inverse of the layer's electronic permittivity in r²SCAN. r²SCAN adds the shifts from a finer k-mesh and from spin–orbit coupling. The potentials at the atoms of an r²SCAN superlattice line up the two layers, whose middles are held while the interfaces relax, and the barriers are the mean of its two interfaces'."}, "check_against_measurements": {"summary": "The barrier for holes was compared with five measured junctions (Schafranek et al., 2011; Treske et al., 2015; Baniecki et al., 2017; Kim et al., 2019; Hoffmann et al., 2026), which are too few for a verdict. Two of the five are photoemission values that their authors think 0.3 and 0.4 eV too small, and two more junctions were left out since laboratories disagree. Its mean error was 0.58 eV in a value, more than the measured values' mean size of 0.34 eV, and 0.43 eV in a change between two junctions, which beats predicting no change (0.73 eV) only through one of the five. Two barriers calculated as 1.1 eV were measured as 0.16 and 0.30 eV, and one calculated as −0.54 eV as 0.15 eV. HSE06, which hadn't been chosen beforehand, did better on the same five, with 0.37 eV in a value and 0.16 eV in a change. The barrier for electrons did worse than predicting no change, with a mean error of 1.2 eV on six junctions, whose values were derived from valence offsets and gaps, or from tunnelling fits that their authors call underestimates (Kim et al., 2017 and 2019; Cho et al., 2021). Alloys and the gaps are unchecked.", "properties": {"barrier for holes": {"bar": "missed, with too few cases, an error in a change of 0.43 eV, against a bar of 0.35 and 0.73 for predicting no change, and an error in a value of 0.58 eV, against a bar of 0.17", "least_change_taken_as_resolved": "0.75 eV"}}, "failed": {"barrier for electrons": "an error in a change of 0.83 eV, against a bar of 0.13 and 0.27 for predicting no change"}}, "warnings": "An alloy is one small ordered cell, the interfaces are undoped, and the atoms don't vibrate. Whether a layer could be grown, or would relax its strain, separate or take another structure, is untested. Each bulk layer keeps a centre of inversion, so a ferroelectric is calculated unpolarised. The superlattice's free planes can polarise. In five junctions with a titanate, barring their moves in the plane changed the r²SCAN line-up by up to 0.05 eV. Relaxed in the DFT code's r²SCAN, eleven alloys' lattice constants lay from 0.1% below to 0.8% above the interpolated ones, so an alloy's strains can be out by that much. Two B cations in equal amounts are in rock-salt order, whose gap may be far from a random alloy's. The layers share an AO plane at one interface and a BO₂ plane at the other, and the barriers are the mean of the two. Those planes leave no charge even where the cations' valences differ, so any electron gas is left out.", "definitions": "The barrier for electrons is the second layer's conduction edge less the first's, and that for holes is the first's valence edge less the second's. Of the four methods, the last is the result, and the only one that the check against measurements speaks of. The substrate only sets the lattice in the plane. Strain is positive under tension, against a lattice that in an alloy is interpolated linearly between calculated ones.", "barriers_from_the_first_layer_into_the_second_eV": {"r²SCAN": {"electrons": -2.179, "holes": 0.617}, "HSE06": {"electrons": -2.232, "holes": 0.795}, "dielectric-dependent hybrid": {"electrons": -2.205, "holes": 0.853}, "that hybrid with spin–orbit coupling": {"electrons": -2.203, "holes": 0.858}}, "calculated_alignment": "staggered (type II)", "layers": [{"material": "LaInO₃", "is_an_ordered_model_of_an_alloy": false, "strains_along_the_cell_vectors_in_the_plane_percent": [-2.24, -2.24], "principal_strains_in_the_plane_percent": [-2.24, -2.24], "strain_along_the_growth_percent": 2.57, "mean_bonds_A": {"In–O": 2.154}, "mean_B_O_B_angles_degrees": {"in the plane": 143.8, "across the plane": 145.7}, "electronic_permittivity_r2scan": 4.46, "share_of_exact_exchange": 0.224, "orbitals_of_the_edges_r2scan": {"valence": {"O 2p": 0.928, "In 4d": 0.061, "La 4f": 0.008}, "conduction": {"O 2s": 0.253, "O 2p": 0.154, "In 5s": 0.332, "La 5s": 0.023, "La 6s": 0.225, "La 4f": 0.011}}, "gap_eV": {"r²SCAN": 3.573, "HSE06": 4.409, "dielectric-dependent hybrid": 4.899, "that hybrid with spin–orbit coupling": 4.899}, "structure_before_relaxing_A": {"symbols": ["O", "O", "O", "O", "O", "O", "O", "O", "O", "O", "O", "O", "In", "In", "In", "In", "La", "La", "La", "La"], "cell": [[5.708, 0.0, 0.0], [0.0, 5.708, 0.0], [0.0, 0.0, 8.370184]], "positions": [[1.2843, 1.5697, -0.20927], [4.1383, 1.2843, 0.20927], [1.5697, 4.4237, -0.20927], [4.4237, 4.1383, 0.20927], [0.28538, 0.0, 2.092546], [2.56862, 2.854, 2.092546], [1.2843, 1.5697, 4.394361], [4.1383, 1.2843, 3.975822], [1.5697, 4.4237, 4.394361], [4.4237, 4.1383, 3.975822], [-0.28538, 0.0, 6.277638], [3.13938, 2.854, 6.277638], [0.0, 0.0, 0.0], [2.854, 2.854, 0.0], [0.0, 0.0, 4.185092], [2.854, 2.854, 4.185092], [2.854, 0.0, 2.092546], [0.0, 2.854, 2.092546], [2.854, 0.0, 6.277638], [0.0, 2.854, 6.277638]]}, "structure_after_relaxing_A": {"symbols": ["O", "O", "O", "O", "O", "O", "O", "O", "O", "O", "O", "O", "In", "In", "In", "In", "La", "La", "La", "La"], "cell": [[5.708, 0.0, 0.0], [0.0, 5.708, 0.0], [0.0, 0.0, 8.468967]], "positions": [[1.136951, 1.713448, 7.951355], [3.990951, 1.140552, 0.517612], [1.717049, 4.567448, 7.951355], [4.571049, 3.994552, 0.517612], [0.617904, 0.212562, 2.117242], [2.236096, 3.066562, 2.117242], [1.136951, 1.713448, 4.752096], [3.990951, 1.140552, 3.716871], [1.717049, 4.567448, 4.752096], [4.571049, 3.994552, 3.716871], [5.090096, -0.212562, 6.351725], [3.471904, 2.641438, 6.351725], [0.0, -0.0, -0.0], [2.854, 2.854, -0.0], [0.0, -0.0, 4.234483], [2.854, 2.854, 4.234483], [2.934611, -0.26043, 2.117242], [-0.080611, 2.59357, 2.117242], [2.773389, 0.26043, 6.351725], [0.080611, 3.11443, 6.351725]]}}, {"material": "BaSnO₃", "is_an_ordered_model_of_an_alloy": false, "strains_along_the_cell_vectors_in_the_plane_percent": [-2.29, -2.29], "principal_strains_in_the_plane_percent": [-2.29, -2.29], "strain_along_the_growth_percent": 1.67, "mean_bonds_A": {"Sn–O": 2.047}, "mean_B_O_B_angles_degrees": {"in the plane": 173.9, "across the plane": 180.0}, "electronic_permittivity_r2scan": 4.26, "share_of_exact_exchange": 0.235, "orbitals_of_the_edges_r2scan": {"valence": {"O 2p": 0.998}, "conduction": {"O 2s": 0.263, "O 2p": 0.033, "Sn 5s": 0.652, "Ba 5s": 0.007, "Ba 6s": 0.044}}, "gap_eV": {"r²SCAN": 2.011, "HSE06": 2.972, "dielectric-dependent hybrid": 3.548, "that hybrid with spin–orbit coupling": 3.555}, "structure_before_relaxing_A": {"symbols": ["O", "O", "O", "O", "O", "O", "O", "O", "O", "O", "O", "O", "Sn", "Sn", "Sn", "Sn", "Ba", "Ba", "Ba", "Ba"], "cell": [[5.708, 0.0, 0.0], [0.0, 5.708, 0.0], [0.0, 0.0, 8.377834]], "positions": [[1.2843, 1.5697, -0.209442], [4.1383, 1.2843, 0.209442], [1.5697, 4.4237, -0.209442], [4.4237, 4.1383, 0.209442], [0.285406, 0.0, 2.094458], [2.568594, 2.854, 2.094458], [1.5697, 1.2843, 4.398359], [4.4237, 1.5697, 3.979475], [1.2843, 4.1383, 4.398359], [4.1383, 4.4237, 3.979475], [-0.285406, 0.0, 6.283375], [3.139406, 2.854, 6.283375], [0.0, 0.0, 0.0], [2.854, 2.854, 0.0], [0.0, 0.0, 4.188917], [2.854, 2.854, 4.188917], [2.854, 0.0, 2.094458], [0.0, 2.854, 2.094458], [2.854, 0.0, 6.283375], [0.0, 2.854, 6.283375]]}, "structure_after_relaxing_A": {"symbols": ["O", "O", "O", "O", "O", "O", "O", "O", "O", "O", "O", "O", "Sn", "Sn", "Sn", "Sn", "Ba", "Ba", "Ba", "Ba"], "cell": [[5.708, 0.0, 0.0], [0.0, 5.708, 0.0], [0.0, -0.000466, 8.400093]], "positions": [[1.350607, 1.502958, 8.399229], [4.204607, 1.350576, 0.000864], [1.503393, 4.356958, 8.399229], [4.357393, 4.204576, 0.000864], [0.000849, -0.000116, 2.100023], [2.853151, 2.853884, 2.100023], [1.503393, 1.350343, 4.20091], [4.357393, 1.503191, 4.199183], [1.350607, 4.204343, 4.20091], [4.204607, 4.357191, 4.199183], [5.707151, -0.000349, 6.30007], [2.854849, 2.853651, 6.30007], [-0.0, 0.0, -0.0], [2.854, 2.854, -0.0], [-0.0, -0.000233, 4.200047], [2.854, 2.853767, 4.200047], [2.854062, -0.000116, 2.100023], [-6.2e-05, 2.853884, 2.100023], [2.853938, -0.000349, 6.30007], [6.2e-05, 2.853651, 6.30007]]}}], "superlattice": {"thicknesses_A": {"BaSnO₃": 23.1, "LaInO₃": 27.5}, "atoms_held": [1, 3, 6, 8, 11, 14, 17, 20, 23, 26, 29, 31, 34, 36, 39, 42, 45, 48, 51, 53, 56, 59, 63, 66, 70, 73, 76, 79, 82, 85, 89, 92, 95, 98, 102, 105, 108, 111, 115, 118], "structure_before_relaxing_A": {"symbols": ["O", "O", "O", "O", "O", "O", "O", "O", "O", "O", "O", "O", "O", "O", "O", "O", "O", "O", "O", "O", "O", "O", "O", "O", "O", "O", "O", "O", "O", "O", "O", "O", "O", "Sn", "Sn", "Sn", "Sn", "Sn", "Sn", "Sn", "Sn", "Sn", "Sn", "Sn", "Ba", "Ba", "Ba", "Ba", "Ba", "Ba", "Ba", "Ba", "Ba", "Ba", "Ba", "O", "O", "O", "O", "O", "O", "O", "O", "O", "O", "O", "O", "O", "O", "O", "O", "O", "O", "O", "O", "O", "O", "O", "O", "O", "O", "O", "O", "O", "O", "O", "O", "O", "O", "O", "O", "O", "O", "O", "In", "In", "In", "In", "In", "In", "In", "In", "In", "In", "In", "In", "In", "La", "La", "La", "La", "La", "La", "La", "La", "La", "La", "La", "La", "La"], "cell": [[5.708, 0.0, 0.0], [0.0, 5.708, 0.0], [0.0, -0.001282, 50.624398]], "positions": [[1.350607, 1.502142, 50.623534], [1.350607, 1.502958, 8.399229], [1.350607, 1.502492, 16.799322], [4.204607, 1.35011, 8.400957], [4.204607, 1.349644, 16.80105], [1.503393, 4.356142, 50.623534], [1.503393, 4.356958, 8.399229], [1.503393, 4.356492, 16.799322], [4.357393, 4.20411, 8.400957], [4.357393, 4.203644, 16.80105], [0.000849, 5.707884, 2.100023], [0.000849, 5.707418, 10.500116], [0.000849, 5.706952, 18.900209], [2.853151, 2.853884, 2.100023], [2.853151, 2.853418, 10.500116], [2.853151, 2.852952, 18.900209], [1.503393, 1.350343, 4.20091], [1.503393, 1.349877, 12.601003], [1.503393, 1.349411, 21.001096], [4.357393, 1.503191, 4.199183], [4.357393, 1.502725, 12.599276], [4.357393, 1.502259, 20.999369], [1.350607, 4.204343, 4.20091], [1.350607, 4.203877, 12.601003], [1.350607, 4.203411, 21.001096], [4.204607, 4.357191, 4.199183], [4.204607, 4.356725, 12.599276], [4.204607, 4.356259, 20.999369], [5.707151, 5.707651, 6.30007], [5.707151, 5.707185, 14.700163], [2.854849, 2.853651, 6.30007], [2.854849, 2.853185, 14.700163], [2.854849, 2.852719, 23.100256], [0.0, -0.0, -0.0], [0.0, 5.707534, 8.400093], [0.0, 5.707068, 16.800186], [2.854, 2.853534, 8.400093], [2.854, 2.853068, 16.800186], [0.0, 5.707767, 4.200047], [0.0, 5.707301, 12.60014], [0.0, 5.706835, 21.000233], [2.854, 2.853767, 4.200047], [2.854, 2.853301, 12.60014], [2.854, 2.852835, 21.000233], [2.854062, 5.707884, 2.100023], [2.854062, 5.707418, 10.500116], [2.854062, 5.706952, 18.900209], [5.707938, 2.853884, 2.100023], [5.707938, 2.853418, 10.500116], [5.707938, 2.852952, 18.900209], [2.853938, 5.707651, 6.30007], [2.853938, 5.707185, 14.700163], [6.2e-05, 2.853651, 6.30007], [6.2e-05, 2.853185, 14.700163], [6.2e-05, 2.852719, 23.100256], [1.136951, 1.712167, 24.699886], [1.136951, 1.712167, 33.168853], [1.136951, 1.712167, 41.63782], [3.990951, 1.13927, 25.73511], [3.990951, 1.13927, 34.204077], [3.990951, 1.13927, 42.673044], [3.990951, 1.140552, 0.517612], [1.717049, 4.566166, 24.699886], [1.717049, 4.566166, 33.168853], [1.717049, 4.566166, 41.63782], [4.571049, 3.99327, 25.73511], [4.571049, 3.99327, 34.204077], [4.571049, 3.99327, 42.673044], [4.571049, 3.994552, 0.517612], [0.617904, 0.211281, 27.33474], [0.617904, 0.211281, 35.803707], [0.617904, 0.211281, 44.272674], [2.236096, 3.06528, 27.33474], [2.236096, 3.06528, 35.803707], [2.236096, 3.06528, 44.272674], [1.136951, 1.712167, 29.969594], [1.136951, 1.712167, 38.438561], [1.136951, 1.712167, 46.907528], [3.990951, 1.13927, 28.934369], [3.990951, 1.13927, 37.403336], [3.990951, 1.13927, 45.872303], [1.717049, 4.566166, 29.969594], [1.717049, 4.566166, 38.438561], [1.717049, 4.566166, 46.907528], [4.571049, 3.99327, 28.934369], [4.571049, 3.99327, 37.403336], [4.571049, 3.99327, 45.872303], [5.090096, 5.494157, 23.100256], [5.090096, 5.494157, 31.569223], [5.090096, 5.494157, 40.03819], [5.090096, 5.494157, 48.507157], [3.471904, 2.640156, 31.569223], [3.471904, 2.640156, 40.03819], [3.471904, 2.640156, 48.507157], [0.0, 5.706718, 25.217498], [0.0, 5.706718, 33.686465], [0.0, 5.706718, 42.155432], [2.854, 2.852718, 25.217498], [2.854, 2.852718, 33.686465], [2.854, 2.852718, 42.155432], [2.854, 2.854, 0.0], [0.0, 5.706718, 29.451981], [0.0, 5.706718, 37.920948], [0.0, 5.706719, 46.389915], [2.854, 2.852718, 29.451981], [2.854, 2.852718, 37.920948], [2.854, 2.852718, 46.389915], [2.934611, 5.446289, 27.33474], [2.934611, 5.446289, 35.803707], [2.934611, 5.446289, 44.272674], [5.627389, 2.592288, 27.33474], [5.627389, 2.592288, 35.803707], [5.627389, 2.592288, 44.272674], [2.773389, 0.259149, 23.100256], [2.773389, 0.259149, 31.569223], [2.773389, 0.259149, 40.03819], [2.773389, 0.259149, 48.507157], [0.080611, 3.113148, 31.569223], [0.080611, 3.113148, 40.03819], [0.080611, 3.113148, 48.507157]]}, "structure_after_relaxing_A": {"symbols": ["O", "O", "O", "O", "O", "O", "O", "O", "O", "O", "O", "O", "O", "O", "O", "O", "O", "O", "O", "O", "O", "O", "O", "O", "O", "O", "O", "O", "O", "O", "O", "O", "O", "Sn", "Sn", "Sn", "Sn", "Sn", "Sn", "Sn", "Sn", "Sn", "Sn", "Sn", "Ba", "Ba", "Ba", "Ba", "Ba", "Ba", "Ba", "Ba", "Ba", "Ba", "Ba", "O", "O", "O", "O", "O", "O", "O", "O", "O", "O", "O", "O", "O", "O", "O", "O", "O", "O", "O", "O", "O", "O", "O", "O", "O", "O", "O", "O", "O", "O", "O", "O", "O", "O", "O", "O", "O", "O", "O", "In", "In", "In", "In", "In", "In", "In", "In", "In", "In", "In", "In", "In", "La", "La", "La", "La", "La", "La", "La", "La", "La", "La", "La", "La", "La"], "cell": [[5.708, 0.0, 0.0], [0.0, 5.708, 0.0], [0.0, -0.001282, 50.624398]], "positions": [[1.145979, 1.64391, 50.186587], [1.350607, 1.502958, 8.399229], [1.340761, 1.509484, 16.790741], [4.204607, 1.35011, 8.400957], [4.202883, 1.355832, 16.827568], [1.617704, 4.575282, 50.181528], [1.503393, 4.356958, 8.399229], [1.5032, 4.363531, 16.764255], [4.357393, 4.20411, 8.400957], [4.351853, 4.206156, 16.817288], [0.148982, 5.732347, 2.069127], [0.000849, 5.707418, 10.500116], [0.049975, 5.675023, 18.902524], [2.718617, 2.869073, 2.138901], [2.853151, 2.853418, 10.500116], [2.776442, 2.871984, 18.902572], [1.503215, 1.338626, 4.27456], [1.503393, 1.349877, 12.601003], [1.61242, 1.212103, 21.142422], [4.346313, 1.477934, 4.153422], [4.357393, 1.502725, 12.599276], [4.441799, 1.596621, 20.835042], [1.345151, 4.200957, 4.272509], [1.350607, 4.203877, 12.601003], [1.266908, 4.13429, 21.109836], [4.225127, 4.339489, 4.152077], [4.204607, 4.356725, 12.599276], [4.032679, 4.502295, 21.014505], [5.67554, 5.706306, 6.308066], [5.707151, 5.707185, 14.700163], [2.886428, 2.852969, 6.301015], [2.854849, 2.853185, 14.700163], [3.026653, 2.635464, 23.03507], [-0.047684, 0.026162, -0.046539], [0.0, 5.707534, 8.400093], [-0.000471, 5.707966, 16.797025], [2.854, 2.853534, 8.400093], [2.844391, 2.85756, 16.796038], [0.011701, 5.701854, 4.203477], [0.0, 5.707301, 12.60014], [-0.028077, 5.709053, 21.004007], [2.843172, 2.847469, 4.200159], [2.854, 2.853301, 12.60014], [2.854416, 2.853815, 21.000197], [2.864756, 5.682587, 2.13396], [2.854062, 5.707418, 10.500116], [2.847305, 5.720079, 18.893281], [5.697562, 2.827148, 2.131367], [5.707938, 2.853418, 10.500116], [5.701732, 2.86533, 18.869931], [2.855692, 5.700843, 6.303054], [2.853938, 5.707185, 14.700163], [-0.001159, 2.847074, 6.302684], [6.2e-05, 2.853185, 14.700163], [0.007379, 2.893632, 23.148944], [1.084451, 1.757806, 25.095707], [1.136951, 1.712167, 33.168853], [1.138151, 1.717226, 41.636966], [3.960952, 1.050464, 25.491775], [3.990951, 1.13927, 34.204077], [3.996428, 1.154159, 42.682641], [3.982224, 1.098762, 0.088896], [1.871877, 4.662487, 24.782861], [1.717049, 4.566166, 33.168853], [1.715394, 4.571104, 41.63683], [4.601671, 3.954492, 25.663079], [4.571049, 3.99327, 34.204077], [4.564399, 4.00818, 42.685148], [4.640331, 4.005705, 0.087392], [0.608391, 0.138278, 27.375003], [0.617904, 0.211281, 35.803707], [0.620396, 0.22317, 44.259896], [2.296307, 3.09337, 27.366796], [2.236096, 3.06528, 35.803707], [2.233081, 3.076819, 44.261836], [1.155221, 1.707696, 29.955363], [1.136951, 1.712167, 38.438561], [1.113273, 1.738731, 46.888111], [4.009497, 1.143102, 28.882397], [3.990951, 1.13927, 37.403336], [3.979537, 1.133668, 45.892279], [1.718338, 4.549551, 30.008755], [1.717049, 4.566166, 38.438561], [1.731683, 4.59599, 46.892623], [4.594807, 3.985607, 28.931087], [4.571049, 3.99327, 37.403336], [4.585658, 3.989487, 45.903933], [5.37106, 5.736654, 23.04838], [5.089108, 5.496062, 31.572964], [5.090096, 5.494157, 40.03819], [5.191033, 5.576238, 48.497152], [3.486954, 2.631074, 31.574085], [3.471904, 2.640156, 40.03819], [3.378179, 2.693726, 48.45696], [0.076012, 5.655982, 25.253724], [0.0, 5.706718, 33.686465], [-0.001559, 5.71384, 42.149194], [2.839037, 2.831843, 25.252045], [2.854, 2.852718, 33.686465], [2.854862, 2.86011, 42.149162], [2.875995, 2.896439, -0.023751], [0.00326, 5.698416, 29.463227], [0.0, 5.706718, 37.920948], [0.021135, 5.716041, 46.364922], [2.886823, 2.858537, 29.463328], [2.854, 2.852718, 37.920948], [2.828494, 2.864265, 46.364955], [2.953604, 5.456439, 27.281377], [2.934611, 5.446289, 35.803707], [2.93694, 5.457062, 44.273727], [5.692949, 2.576146, 27.322826], [5.627389, 2.592288, 35.803707], [5.62217, 2.60151, 44.276464], [2.92461, 0.136236, 23.128457], [2.77405, 0.256643, 31.571377], [2.773389, 0.259149, 40.03819], [2.802341, 0.27158, 48.50788], [0.097743, 3.112886, 31.556918], [0.080611, 3.113148, 40.03819], [0.019637, 3.099651, 48.504319]]}}, "run_times": ["r²SCAN relaxation of a strained layer in the DFT code, 4 runs (20 atoms): 33 to 35 s each on 16 vCPUs (AMD EPYC).", "r²SCAN bands and permittivity of a strained layer in the DFT code, 2 runs (20 atoms): 58 to 72 s each on 16 vCPUs (AMD EPYC).", "r²SCAN, HSE06, dielectric-dependent hybrid and spin–orbit levels of a strained layer in the DFT code, 2 runs (20 atoms): 236 to 294 s each on 16 vCPUs (AMD EPYC, Intel Xeon).", "r²SCAN relaxation of the superlattice (120 atoms): 200 s on 16 vCPUs (AMD EPYC)."]}